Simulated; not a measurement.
{"formula": "Y4Mg3Ni2", "space_group": "P2/m", "property": "core-level binding energy in X-ray photoemission", "of": {"line": "Ni 2p3/2"}, "method": {"name": "HSE06 without the valence electrons' spin–orbit coupling, with a core electron lifted to the Fermi level on one atom in a supercell of 36 atoms, and the valence electrons relaxed (ΔSCF)", "program": "dft", "known_error": "In our tests without moments, this calculation in HSE06 put 15 measured lines of elements past Ti too low by 0.4 to 2.8 eV, so only differences between one element's crystals should be set against measurements."}, "notes": ["The energies are the calculation's own, with no measured line to set their scale. In the supercell, the DFT code's search for a lower state of the electrons was off. Satellites, vibrations and surfaces are left out."], "structure": {"cell": {"a": 7.494, "b": 3.622, "c": 8.4, "beta": 108.3}, "sites": [["Y", "2m", 0.0907, 0, 0.7228], ["Y", "2m", 0.3934, 0, 0.1735], ["Mg", "1b", 0, 0.5, 0], ["Mg", "2n", 0.2954, 0.5, 0.5011], ["Ni", "2n", 0.3452, 0.5, 0.8928]], "relaxed_in": "r²SCAN", "starting_structure": "a calculated one, made by putting other elements into a structure from the Materials Project or the Crystallography Open Database and relaxing it with the learned potential PET-OMat"}, "values": {"binding_energy_from_the_fermi_level_eV": 850.38, "counted_from": "the Fermi level"}, "ground_state": {"method": "r²SCAN", "program": "dft", "energy_above_hull_meV_per_atom": 0, "magnetic_order": "none"}, "notes_on_the_results": {"notes": ["The same calculation in plain r²SCAN gives 855.79 eV. Part of that difference is the core's own, and alike in all of the element's crystals."]}, "run_times": {"this_property": ["HSE06 single point (9 atoms, 144 k-points): 36 s on 16 vCPUs (AMD EPYC).", "HSE06 ΔSCF core-level binding energy from a ground state and a spin-polarised core-hole run (36 atoms, 36 k-points): 58 min on 32 vCPUs (Intel Xeon).", "r²SCAN single point (9 atoms, 144 k-points): 15 s on 4 vCPUs (AMD EPYC).", "r²SCAN ΔSCF core-level binding energy from a ground state and a spin-polarised core-hole run (36 atoms, 36 k-points): 4.0 min on 16 vCPUs (AMD EPYC).", "Together these used 32 vCPU-hours."]}}